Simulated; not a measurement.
{"formula": "SrCu3Ge", "space_group": "P4/nmm", "property": "relaxed structure and formation energy", "method": {"name": "r²SCAN", "program": "dft", "known_error": "On alloys and other crystals with few anions or none in our tests, it missed measured formation enthalpies by 0.05 eV per atom and volumes by 1.5% on average. Its competing phases and elements may have used any of our builds. Put on one zero, their energies agreed within 0.13 meV per atom in nine of ten, but about one magnetic run in fifty ended in another state."}, "notes": ["A learned potential took the relaxation's first steps, and DFT finished it. No distortion of lower symmetry was looked for, except any that an order of spins or orbitals brings, so the crystal may be unstable against one.", "The hull is built from a list of measured and predicted phases of these elements, in the same method. Most of those were relaxed by a learned potential and then loosely by DFT, which in a few left the potential's cell as it was.", "In our tests the cohesive energies of 22 transition metals missed by 0.4 eV per atom on average, and a compound carries its elements' errors in proportion.", "The states at the Fermi level are averaged over about 0.1 eV.", "A label such as Cu1 counts that element's sites, in the structure's order.", "The formation energy is relative to fcc Sr (ferromagnetic in r²SCAN, unlike the real metal; the moments lower that metal by about 8 meV per Sr atom), fcc Cu and diamond Ge.", "Our list of phases has no other structure of this formula, so none was compared."], "values": {"formation_energy_eV_per_atom": -0.195, "energy_above_hull_meV_per_atom": 94, "cohesive_energy_eV_per_atom": 3.67, "band_gap_eV": 0.0, "states_at_fermi_level_per_eV_per_atom": 0.49, "unenhanced_sommerfeld_coefficient_mJ_per_K2_per_mol_of_atoms": 1.16, "density_g_per_cm3": 6.45, "volume_Å3_per_atom": 18.05, "magnetic_order": "none", "dimensions_of_bonding": 3, "is_polar": false, "nearest_neighbours_Å": {"Cu–Ge": 2.44, "Sr–Cu": 3.2}, "neighbours": {"Sr": "12 Cu (4 at 3.20 and 8 at 3.31 Å) and 4 Ge at 3.25 Å", "Cu1": "2 Ge at 2.50 and 2.62 Å, 4 Cu at 2.51 Å and 4 Sr at 3.20 Å", "Cu2": "2 Ge at 2.44 Å, 6 Cu (2 at 2.51 and 4 at 2.97 Å) and 4 Sr at 3.31 Å", "Ge": "6 Cu (4 at 2.44, 1 at 2.50 and 1 at 2.62 Å) and 4 Sr at 3.25 Å"}, "lowest_mixture_of_other_formulas": [{"formula": "Cu", "share_of_atoms": 0.6}, {"formula": "SrGe", "space_group": "Cmcm", "share_of_atoms": 0.4, "formation_energy_eV_per_atom": -0.721, "structure_is_from": "the Materials Project"}], "energy_above_that_mixture_meV_per_atom": 94}, "structure": {"origin_choice": 2, "cell": {"a": 5.938, "c": 5.12}, "sites": [["Sr", "2a", 0.75, 0.25, 0], ["Cu", "2c", 0.25, 0.25, 0.2306], ["Cu", "4e", 0, 0, 0.5], ["Ge", "2c", 0.25, 0.25, 0.742]], "relaxed_in": "r²SCAN", "before_relaxation": {"source": "a guess, made by putting other elements into another crystal's structure, and relaxing or resizing it with learned potentials", "space_group": "P4/nmm", "origin_choice": 2, "cell": {"a": 6.051, "c": 4.968}, "sites": [["Sr", "2a", 0.75, 0.25, 0], ["Cu", "2c", 0.25, 0.25, 0.2261], ["Cu", "4e", 0, 0, 0.5], ["Ge", "2c", 0.25, 0.25, 0.7377]]}}, "notes_on_the_results": {"notes": ["The relaxed crystal is itself among the listed phases, one built by analogy with a form of SrAu₃Ge.", "No lower state came from starting with parallel spins."]}, "run_times": {"relaxation_and_ground_state": ["The learned potential PET-MAD, first guess at the structure, which DFT may not use (10 atoms): 13 s on 4 vCPUs (AMD EPYC).", "r²SCAN single point, 5 runs (10 atoms): from 9 s (180 k-points, light settings) to 19 s (490 k-points) on 4 vCPUs, summing to 72 s.", "r²SCAN relaxation (10 atoms, 200 k-points, 8 steps): 26 s on 4 vCPUs (AMD EPYC).", "r²SCAN relaxation (10 atoms, 490 k-points, 5 steps): 13 s on 16 vCPUs (AMD EPYC).", "r²SCAN single point with band energies (10 atoms, 250 k-points, bands at 138 k-points): 11 s on 16 vCPUs (AMD EPYC).", "Together these used 14 vCPU-minutes."]}}